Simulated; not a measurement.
{"formula": "Ca2Rh4SnGe3", "space_group": "P-4m2", "property": "Bader charges", "method": {"name": "r²SCAN, with Bader's analysis of the density", "program": "our DFT code", "known_error": "In our tests on over 100 crystals, our DFT code's and VASP's mean charges of an element differed by 0.01 e in the median, and by about 0.3 e at most, in perchlorates, where our DFT code's match a calculation with all the electrons."}, "notes": ["Sites are numbered by element in the order of the structure's list, and are given only where an element's atoms differ by 0.05 e or more.", "A Bader charge is not an oxidation state: in a salt it's usually smaller, and in an alloy it also counts how the atoms share the space.", "Our own script averages the atoms' charges, and gives any maximum of the density on a bond between two like atoms of a non-metal or metalloid to those atoms.", "Electrons between the atoms, as in an electride, count as an atom's unless the density has a maximum there.", "The values leave out spin–orbit coupling."], "structure": {"cell": {"a": 4.234, "c": 10.363}, "sites": [["Ca", "2g", 0, 0.5, 0.2412], ["Rh", "1a", 0, 0, 0], ["Rh", "1b", 0.5, 0.5, 0], ["Rh", "2g", 0, 0.5, 0.6426], ["Sn", "1c", 0.5, 0.5, 0.5], ["Ge", "1d", 0, 0, 0.5], ["Ge", "2g", 0, 0.5, 0.8783]], "relaxed_in": "r²SCAN", "starting_structure": "a calculated one from the Alexandria database"}, "values": {"mean_charges_e": {"Ca": 1.44, "Rh": -0.85, "Sn": 0.45, "Ge": 0.03}, "charges_of_unlike_sites_e": {"Rh1": -0.65, "Rh2": -0.65, "Rh3": -1.06}, "mean_basin_volumes_Å3": {"Ca": 13.5, "Rh": 21.6, "Sn": 19.6, "Ge": 17.6}}, "ground_state": {"method": "r²SCAN", "program": "our DFT code", "energy_above_hull_meV_per_atom": 61, "magnetic_order": "none"}, "run_times": {"this_property": ["Our DFT code, r²SCAN single point with Bader charges (10 atoms, 486 k-points): 50 s on 4 vCPUs (AMD EPYC)."]}}